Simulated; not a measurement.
{"property": "XPS core-level shifts at a defect", "host": "rock-salt MgO", "formula": "MgO", "space_group": "Fm-3m", "defect": "Sc on a site of Mg", "symbol": "Sc_Mg(+1)", "charge": 1, "series": ["Core-level shifts of the host's atoms around a guest on a site of Mg in rock-salt MgO"], "method": "Every value is calculated by DFT, and not measured, in the plane-wave PAW program VASP 6.6.1. The cell has 160 sites, on a lattice from r²SCAN in our DFT code, with one mean-value k-point, a cutoff of 410 eV and the PAW files Mg_GW, O and Sc_sv. The start is the lowest state of this charge in an earlier search of many sites, shapes and spins, in r²SCAN and HSE06. Its relaxation is in the meta-GGA r²SCAN, as a closed shell. That state's bonds, charges and core levels are used to choose at most three atoms, within 5.5 Å of the defect. On that structure, r²SCAN, the screened hybrid HSE06 and the GGA PBEsol give each one's binding energy as the difference of two total energies (ΔSCF), without and with a whole core hole. Its electron leaves the cell, the valence electrons relax, and the atoms and the other core electrons are held. The hole has no spin, and there is no spin–orbit coupling. Such an energy holds a constant of the PAW file, so only its shift is given, from a reference in the same supercell. Our own code aligns each cell with the perfect one by its far atoms' core levels, and takes out the potential of a charged defect's images, as Kumagai and Oba's point charges (Phys. Rev. B 89, 195205) in the crystal's calculated static permittivity. Bader charges are from critic2, with the smooth valence density summed in the whole density's basins, so they can differ from all-electron ones. The warm-ups start from neutral atoms' density, which in a charged cell draws a harmless warning from VASP's mixer (BRMIX).", "definitions": "A positive shift is to a higher binding energy. It's that between two peaks of one sample, with one Fermi level, in the limit of few defects. A defect that moves the Fermi level also moves all the peaks together, which isn't counted. A charged defect's own potential is counted, with no screening by free carriers or by a nearby defect of the other sign. The initial-state part is from the Kohn–Sham core level in the ground state, and the screening part is the rest, which is negative where the electrons screen the hole better than at the reference. The final state is the one that an SCF with a closed shell reached, and there are no satellites, widths or intensities. Few atoms lie beside a dilute defect, so a shift doesn't show that its peak could be seen. A small v is a vacancy.", "lab_check": "This method missed its lab check, whose mark was a mean miss of 25%. On 36 shifts of a host's atom with one or two known bonds changed, r²SCAN's mean miss was 0.63 eV, or 56% of the measured shifts' mean size (59% in HSE06 and 52% in PBEsol). Of the 34 that were measured at 0.3 eV or more, it gave 33 the right sign and 1 almost no shift, but it gave the smaller shift of Si–H in silicon the wrong sign. All are lines of O, C, Si, Ge or As, so no metal's line was checked, and none was measured at a lone defect in a bulk crystal. They are of the same bond at a surface, at an interface or in a film, where its strain, screening and charge differ. Our shift was too large in 13 of the 14 where our defect was charged (mostly O–H), and too small in 15 of the 22 where it was neutral. On 6 shifts between two forms of a guest, mostly in heavily doped or implanted samples, r²SCAN's mean miss was 2.55 eV (89%), with every sign right. Most of that miss is from two shifts in SiO₂ between forms of opposite charge, which it made about 2.5 times too large.", "known_error": "In our tests in r²SCAN, a cell about twice as large moved 35 shifts at 16 charged defects by a mean 0.02 eV (1.5% of their mean size) and at most 0.08, and 12 shifts at 6 neutral ones by a mean 0.04 eV (6%) and at most 0.15, at a deep defect in silicon. A cutoff of 600 eV with harder PAW files for the light elements moved 20 shifts by a mean 0.01 eV (0.7%). Like atoms' core levels in the perfect cells differ by up to 0.04 eV, and mostly by under 0.01, so a shift of under 0.1 eV means little. Searching 61 defects again, with three times the random moves, found a lower state at 7 of their 183 stable charges (4%).", "notes": ["Sc's own line isn't given, as this defect is the reference for Sc's other forms in this crystal.", "In our test on one pair of gas molecules, the frozen core of this PAW file for Mg made the Mg 2p shift 13% larger than all-electron ΔSCF's in PySCF."], "lines": [{"line": "O 1s", "atom": "O2", "which": "the O whose bonds the defect changes most, or one of several such, which is on or near a site of its own, 2.1 Å from the nearest part of the defect", "neighbours_in_r²SCAN": "1 Sc at 2.10 Å and 5 Mg at 2.12 to 2.14 Å", "Bader_charge_in_r²SCAN_e": -1.6, "against": "the line of O in the perfect crystal", "shift_eV": {"r²SCAN": 0.68, "HSE06": 0.71, "PBEsol": 0.66}, "agreement_between_methods": "The three methods agree on the sign. They span 0.05 eV, or 7% of their mean size.", "parts_in_r²SCAN_eV": {"initial_state": 0.9, "screening": -0.22}, "alignment_and_images_included_in_r²SCAN_eV": 0.39, "reference_sites_in_r²SCAN": [{"neighbours": "6 Mg at 2.10 Å", "Bader_charge_e": -1.67}]}, {"line": "Mg 2p", "atom": "Mg17", "which": "of the Mg at and around the defect, the one with the largest initial-state shift, which is on or near a site of its own, 3.0 Å from the nearest part of the defect", "neighbours_in_r²SCAN": "6 O at 2.07 to 2.14 Å", "Bader_charge_in_r²SCAN_e": 1.67, "against": "the line of Mg in the perfect crystal", "shift_eV": {"r²SCAN": 0.45, "HSE06": 0.45, "PBEsol": 0.44}, "agreement_between_methods": "The three methods agree on the sign. They span 0.01 eV, or 2% of their mean size.", "parts_in_r²SCAN_eV": {"initial_state": 0.47, "screening": -0.02}, "alignment_and_images_included_in_r²SCAN_eV": 0.38, "reference_sites_in_r²SCAN": [{"neighbours": "6 O at 2.10 Å", "Bader_charge_e": 1.67}]}], "structure_in_r²SCAN": {"shape": "One Sc lies on a 6-fold site of Mg, with 6 O at 2.10 Å.", "largest_force_eV_per_Å": 0.01, "nearest_and_most_shifted_atoms": {"columns": "atom, x, y and z (Å from the defect's middle), Bader charge (e), and initial-state shift (eV; Mg 2p and O 1s) from its own site in the perfect crystal, or for one of the defect's own atoms from its reference", "rows": ["Sc1 0.000 0.000 0.000 +2.01 –", "O2 0.000 0.000 -2.101 -1.60 +0.90", "O3 2.102 0.000 0.001 -1.60 +0.90", "O4 0.000 2.102 0.001 -1.60 +0.90", "O5 0.000 0.000 2.102 -1.60 +0.90", "O6 0.000 -2.102 0.001 -1.60 +0.90", "O7 -2.102 0.000 0.000 -1.60 +0.90", "Mg8 2.138 0.000 -2.137 +1.67 +0.47", "Mg9 0.000 2.138 -2.137 +1.67 +0.47", "Mg10 0.000 -2.138 -2.137 +1.67 +0.47", "Mg11 -2.138 0.000 -2.138 +1.67 +0.47", "Mg12 2.138 -2.138 0.001 +1.67 +0.46", "Mg13 2.137 0.000 2.138 +1.67 +0.47", "Mg14 2.138 2.138 0.001 +1.67 +0.46", "Mg15 -2.138 2.138 0.000 +1.67 +0.46", "Mg16 0.000 -2.138 2.138 +1.67 +0.46", "Mg17 -2.138 0.000 2.138 +1.67 +0.47"]}, "primitive_cell_Å": ["2.1019 -2.1019 0.0000", "-2.1019 0.0000 -2.1019", "2.1019 2.1019 0.0000"], "supercell_matrix": [[1, 4, 5], [-1, -2, 3], [3, -2, -1]], "nearest_image_Å": 12.6}, "run_times": ["r²SCAN relaxation in VASP, with core levels and a triplet's single point (160 atoms): 546 s on 16 vCPUs (Intel Xeon).", "r²SCAN relaxation of the perfect cell in VASP, with core levels and Bader charges (160 atoms): 262 s on 16 vCPUs (AMD EPYC).", "r²SCAN single point in VASP, and its Bader charges in critic2, 2 runs (160 atoms): 210 to 300 s each on 16 vCPUs (AMD EPYC, Intel Xeon).", "r²SCAN single points without a core hole and with each, in VASP, from a semilocal warm-up, 3 runs (160 atoms): 244 to 401 s each on 16 vCPUs (AMD EPYC, Intel Xeon).", "HSE06 single point without a core hole, in VASP, from a semilocal warm-up, 2 runs (160 atoms): 462 s each on 16 vCPUs (AMD EPYC, Intel Xeon).", "HSE06 single point with a core hole, in VASP, from a semilocal warm-up, 4 runs (160 atoms): 546 to 730 s each on 16 vCPUs (AMD EPYC, Intel Xeon).", "PBEsol single points without a core hole and with each, in VASP, from a semilocal warm-up, 3 runs (160 atoms): 115 to 242 s each on 16 vCPUs (AMD EPYC).", "PBEsol single point without a core hole, in VASP, from a semilocal warm-up (160 atoms): 59 s on 16 vCPUs (AMD EPYC)."]}